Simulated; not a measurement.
{"formula": "Zn6VO4(PO4)3", "space_group": "P1", "property": "elastic stiffness", "method": {"name": "r²SCAN, from the stresses under strains of about 1% with the atoms relaxed, at 0 K", "program": "dft", "known_error": "In our tests of r²SCAN on semiconductors and insulators without moments, the bulk modulus was typically 6% from the measured one (167 crystals), and the shear modulus 4%, mostly too high (57)."}, "notes": ["The constants are the independent ones, in Voigt's notation, with x along a and y in the plane of a and b.", "The first three moduli are a polycrystal's, as Hill's means of Reuss's and Voigt's bounds, and they give the sound speeds and the Debye temperature. The hydrostatic bulk modulus is a single crystal's, in the limit of zero pressure. The minimum conductivity is Cahill's estimate of what vibrations alone would carry in the same solid fully disordered, at high temperature, and isn't the crystal's.", "An elastically stable crystal can still have unstable vibrations.", "The remaining notes are on the crystal's structure and ground state.", "In our tests on thirteen oxides of pentavalent V, the gap in r²SCAN was from 13% narrower than the measured one to 30% wider, and more often wider."], "values": {"bulk_modulus_GPa": 34.7, "shear_modulus_GPa": 24.0, "young_modulus_GPa": 58.4, "poisson_ratio": 0.22, "elastically_stable": true, "elastic_constants_GPa": {"C11": 79.9, "C12": 21.6, "C13": 27.9, "C22": 53.0, "C23": 14.5, "C33": 65.4, "C44": 27.0, "C55": 26.4, "C66": 26.5, "C14": 4.2, "C15": -1.5, "C16": -1.0, "C24": 9.8, "C25": -2.2, "C26": 1.0, "C34": -1.0, "C35": -1.1, "C36": -0.4, "C45": -0.5, "C46": -0.4, "C56": -7.4}, "density_g_per_cm3": 3.91, "hydrostatic_bulk_modulus_GPa": 33.1, "bulk_modulus_bounds_GPa": [33.1, 36.3], "shear_modulus_bounds_GPa": [23.0, 24.9], "universal_anisotropy_index": 0.52, "bulk_over_shear_modulus": 1.45, "young_moduli_along_x_y_z_GPa": [63.1, 43.1, 54.1], "linear_compressibilities_along_x_y_z_per_TPa": [5.42, 15.2, 9.54], "longitudinal_sound_speed_km_per_s": 4.13, "transverse_sound_speed_km_per_s": 2.48, "mean_sound_speed_km_per_s": 2.74, "debye_temperature_K": 347, "minimum_lattice_thermal_conductivity_W_per_m_K": 0.92}, "structure": {"cell": {"a": 5.323, "b": 8.305, "c": 8.361, "alpha": 74.06, "beta": 71.95, "gamma": 89.96}, "sites": [["Zn", "1a", 0, 0, 0], ["Zn", "1a", 0.0181, 0.466, 0.6331], ["Zn", "1a", 0.3714, 0.9214, 0.2596], ["Zn", "1a", 0.5797, 0.5081, 0.9887], ["Zn", "1a", 0.9057, 0.9586, 0.627], ["Zn", "1a", 0.9702, 0.4393, 0.2464], ["V", "1a", 0.3995, 0.2421, 0.39], ["P", "1a", 0.1358, 0.6871, 0.8657], ["P", "1a", 0.5656, 0.1793, 0.8752], ["P", "1a", 0.8088, 0.7451, 0.3808], ["O", "1a", 0.0413, 0.8613, 0.2231], ["O", "1a", 0.0338, 0.8656, 0.8357], ["O", "1a", 0.1657, 0.6335, 0.7027], ["O", "1a", 0.2455, 0.0415, 0.4345], ["O", "1a", 0.2663, 0.3151, 0.5611], ["O", "1a", 0.2661, 0.1815, 0.9314], ["O", "1a", 0.3289, 0.3766, 0.2096], ["O", "1a", 0.3839, 0.6917, 0.9183], ["O", "1a", 0.5739, 0.7372, 0.3154], ["O", "1a", 0.6366, 0.0666, 0.0383], ["O", "1a", 0.6896, 0.1185, 0.7163], ["O", "1a", 0.6938, 0.3622, 0.8342], ["O", "1a", 0.7308, 0.2409, 0.3341], ["O", "1a", 0.7538, 0.8056, 0.5417], ["O", "1a", 0.9083, 0.5656, 0.4214], ["O", "1a", 0.9125, 0.5653, 0.0258]], "relaxed_in": "r²SCAN", "starting_structure": "a calculated one from the Materials Project"}, "ground_state": {"method": "r²SCAN", "program": "dft", "energy_above_hull_meV_per_atom": 5, "magnetic_order": "none"}, "run_times": {"this_property": ["r²SCAN relaxation in a fixed cell for the elastic constants, 11 runs (26 atoms, 60 k-points): from 18 s (2 steps) to 71 s (6 steps) on 16 vCPUs, summing to 7.2 min.", "r²SCAN relaxation in a fixed cell for the elastic constants, 2 runs (26 atoms, 60 k-points, 5 steps): 1.9 to 3.9 min each on 4 vCPUs (Intel Xeon).", "Together these used 2.3 vCPU-hours."]}}